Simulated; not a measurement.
{"material": "NbRh on Ge(001)", "family": "metallic compounds on silicon and germanium", "design": {"semiconductor": "Ge", "face": "(001)", "contact": "NbRh"}, "name": "NbRh on Ge(001)", "semiconductor": "Ge", "semiconductor_face": "(001)", "contact": "NbRh", "contact_structure": "relaxed from COD 2310202", "contact_space_group": "P4/mmm", "spin": "none, so any magnetic order is left out", "terminating_element": null, "segregated_element": null, "method": "Periodic cells of alternating semiconductor and contact, each with two interfaces and its own orientation of the contact, which takes the strain. The learned potential PET-MAD chose each cell's endings and arrangement. Our DFT code then relaxed all but the semiconductor's middle in r²SCAN (PAW, 480 eV). A barrier joins r²SCAN's Fermi level to the bulk's HSE06 band edges through the electrostatic potential in that middle, with spin–orbit coupling in the valence edge. It and the interface energy are means of the cell's two interfaces. The interface energy is against the bulk semiconductor and the strained contact, whose strain energy is the learned potential's, at the chemical potentials given, which are in the middle of any range that is left free, and against the pure element for any added atoms. That with no reservoir has each cell at the potentials that favour it least, of those that the two crystals allow. A relaxation has settled once its forces are under 0.12 eV/Å and the next step promises under 0.03 eV, or once they are under 0.35 eV/Å and two steps have gained under 0.03 eV.", "check_against_measurements": {"summary": "This method failed its comparison with measurements on such contacts. Against published barriers of 12 compound contacts on Si and Ge, half of them sputtered nitrides and most with one reading, it was 0.30 eV off (root mean square). The difference between two contacts was 0.36 eV off, which is worse than the 0.26 eV of predicting none, and had the right sign in only 7 of 18 pairs that differ by 0.2 eV or more. Three of the nitrides, including the worst miss, had an amorphous layer at the interface, which the calculation lacks, but it fails without them too. SiGe and interface energies are unchecked. So these values are this method's, and aren't known to be a real contact's.", "properties": {}}, "known_limit": "In the comparison with measurements, six of the seven contacts on Ge whose electron barriers were calculated under 0.35 eV measure 0.49 to 0.60 eV. So a low calculated electron barrier on Ge, or a high one for holes, is probably not a real contact's.", "notes": ["every interface is clean and at 0 K; the search lets the outer 3 to 4 Å of each crystal mix, which for a reactive metal can take up most or all of the contact, as that may be only 11 Å thick", "the search is short and can miss the lowest arrangement, and the barriers have no image lowering or band bending", "the k-mesh is shifted to leave out the zone's centre, so states at a band's very edge aren't sampled; a negative barrier means that the Fermi level lies in the band, and its size is rough", "VASP supplied the band edges' small steps from the k-mesh to the true extrema, and the spin–orbit shift"], "caution": "Some of these results are doubtful; see the notes after them.", "electron_barrier_eV": 0.51, "hole_barrier_eV": 0.14, "hse06_band_gap_eV": 0.65, "interface_energy_J_per_m2": 0.55, "interface_energy_with_no_reservoir_J_per_m2": 0.91, "values_are": "means over the cells", "cells_without_a_result": 0, "barrier_standard_error_eV": 0.09, "barrier_standard_error_is": "from the difference between a cell's two interfaces", "chemical_potentials_against_the_elements_eV": {"Ge": 0.0, "Nb": -0.45, "Rh": -0.45}, "cells": [{"contact_face": "(100)", "contact_strains_percent": [-0.4, -1.8], "area_angstrom2": 64.4, "formula": "Ge71Nb25Rh33", "electron_barrier_eV": 0.66, "hole_barrier_eV": -0.01, "interface_energy_J_per_m2": 0.59, "rough_electron_barriers_at_the_semiconductors_upper_and_lower_faces_from_the_field_in_its_middle_eV": [0.56, 0.76], "k_mesh": [6, 2, 1], "largest_force_eV_per_angstrom": 0.077, "relaxation_settled": true, "thickest_mixed_layer_angstrom": 2.1, "contact_atoms": 58, "contact_atoms_over_3.6_angstrom_from_the_semiconductors": 31, "structure_from_the_learned_potential": {"lattice_angstrom": [[4.013, 4.013, 0.0], [-8.027, 8.027, 0.0], [2.875, -4.363, 38.159]], "species": ["Rh", "Rh", "Rh", "Rh", "Rh", "Rh", "Nb", "Nb", "Nb", "Nb", "Nb", "Nb", "Rh", "Rh", "Rh", "Rh", "Rh", "Rh", "Ge", "Ge", "Ge", "Rh", "Ge", "Ge", "Ge", "Nb", "Ge", "Ge", "Ge", "Ge", "Ge", "Ge", "Ge", "Ge", "Ge", "Ge", "Ge", "Ge", "Ge", "Ge", "Ge", "Ge", "Ge", "Ge", "Ge", "Ge", "Ge", "Ge", "Ge", "Ge", "Ge", "Ge", "Ge", "Ge", "Ge", "Ge", "Ge", "Ge", "Ge", "Ge", "Ge", "Ge", "Ge", "Ge", "Ge", "Ge", "Ge", "Ge", "Ge", "Ge", "Ge", "Ge", "Ge", "Ge", "Ge", "Ge", "Ge", "Ge", "Ge", "Ge", "Ge", "Ge", "Ge", "Ge", "Ge", "Rh", "Ge", "Ge", "Ge", "Rh", "Ge", "Ge", "Ge", "Rh", "Rh", "Rh", "Rh", "Rh", "Rh", "Nb", "Nb", "Nb", "Nb", "Nb", "Nb", "Rh", "Rh", "Rh", "Rh", "Rh", "Rh", "Nb", "Nb", "Nb", "Nb", "Nb", "Nb", "Rh", "Rh", "Rh", "Rh", "Rh", "Rh", "Nb", "Nb", "Nb", "Nb", "Nb", "Nb"], "cartesian_positions_angstrom": [[-5.96, 8.088, -16.768], [-3.924, 10.118, -16.762], [-0.641, 2.788, -16.724], [1.376, 4.814, -16.734], [-3.266, 5.372, -16.643], [-1.227, 7.42, -16.638], [-3.626, 7.778, -15.422], [1.753, 2.437, -15.475], [-0.917, 5.1, -15.274], [3.711, 4.442, -15.365], [-1.627, 9.794, -15.107], [1.099, 7.073, -15.052], [-6.082, 8.292, -13.922], [-4.025, 10.208, -13.886], [-0.402, 2.656, -13.818], [-3.294, 5.394, -13.765], [1.53, 4.662, -13.835], [-1.355, 7.414, -13.73], [-3.86, 7.723, -12.795], [-1.034, 4.811, -12.665], [1.81, 2.426, -12.523], [-5.648, 5.99, -12.209], [-7.426, 7.649, -11.964], [-1.18, 1.415, -11.925], [-0.034, 8.121, -11.784], [-2.765, 6.21, -10.771], [-3.317, 8.992, -10.62], [-0.224, 5.988, -10.542], [-5.624, 9.984, -10.048], [2.045, 5.97, -9.692], [-5.171, 6.067, -9.657], [-2.081, 4.276, -8.753], [-2.063, 7.832, -8.587], [-6.011, 8.06, -8.497], [2.088, 3.881, -8.471], [-0.057, 4.033, -7.202], [-3.994, 3.981, -7.162], [-4.004, 8.08, -7.063], [-7.988, 8.02, -7.043], [-0.02, 2.048, -5.702], [0.012, 6.011, -5.703], [-4.027, 6.008, -5.709], [-3.996, 10.042, -5.633], [-2.007, 10.033, -4.257], [2.007, 2.007, -4.257], [2.007, 6.02, -4.257], [-2.007, 6.02, -4.257], [-6.02, 8.027, -2.838], [2.007, 4.013, -2.838], [-2.007, 4.013, -2.838], [-2.007, 8.027, -2.838], [0.0, 8.027, -1.419], [-4.013, 8.027, -1.419], [4.013, 4.013, -1.419], [0.0, 4.013, -1.419], [-4.013, 6.02, 0.0], [-4.013, 10.033, 0.0], [0.0, 2.007, 0.0], [0.0, 6.02, 0.0], [2.007, 6.02, 1.419], [-2.007, 6.02, 1.419], [-2.007, 10.033, 1.419], [2.007, 2.007, 1.419], [-2.007, 4.013, 2.838], [-2.007, 8.027, 2.838], [-6.02, 8.027, 2.838], [2.007, 4.013, 2.838], [4.013, 4.013, 4.257], [0.0, 4.013, 4.257], [0.0, 8.027, 4.257], [-4.013, 8.027, 4.257], [-0.057, 2.017, 5.689], [0.024, 6.034, 5.699], [-3.972, 5.986, 5.737], [-4.027, 10.034, 5.635], [-6.039, 9.992, 7.025], [-2.056, 9.97, 7.086], [-2.031, 2.086, 7.199], [-1.912, 5.957, 7.203], [2.07, 3.964, 8.401], [-5.88, 8.002, 8.428], [-2.344, 7.968, 8.608], [-2.011, 4.01, 8.835], [-4.181, 5.193, 9.501], [-7.925, 7.981, 9.778], [-4.239, 7.676, 10.15], [1.483, 4.39, 10.744], [0.234, 6.521, 10.78], [-3.324, 9.886, 10.908], [-1.568, 8.04, 11.165], [-1.002, 3.319, 11.321], [-6.015, 8.78, 11.587], [-3.213, 6.154, 11.783], [-0.459, 0.998, 12.036], [1.554, 2.969, 12.71], [-5.727, 6.487, 12.718], [-3.098, 3.793, 12.754], [-0.993, 5.683, 12.812], [-3.751, 8.485, 12.889], [1.372, 5.362, 13.992], [-4.179, 10.839, 14.07], [-1.411, 8.074, 14.085], [-0.702, 3.325, 14.13], [-6.175, 8.761, 14.292], [-3.403, 6.076, 14.413], [-5.777, 6.409, 15.599], [-3.036, 3.67, 15.596], [-0.998, 5.7, 15.616], [1.57, 3.109, 15.635], [-3.753, 8.457, 15.648], [-0.464, 1.082, 15.662], [-1.398, 8.073, 17.05], [1.257, 5.415, 17.104], [-4.095, 10.771, 17.037], [-3.404, 6.069, 17.151], [-0.749, 3.409, 17.131], [-6.102, 8.765, 17.113], [-5.796, 6.43, 18.508], [-3.068, 3.7, 18.527], [-0.42, 1.045, 18.552], [-3.764, 8.464, 18.522], [-1.031, 5.733, 18.533], [1.617, 3.084, 18.547], [-1.426, 8.103, 19.901], [1.289, 5.39, 20.053], [-4.095, 10.774, 19.997], [-3.428, 6.095, 19.878], [-0.719, 3.38, 19.953], [-6.109, 8.771, 19.939]]}, "structure_relaxed_in_r2scan": {"lattice_angstrom": [[4.013, 4.013, 0.0], [-8.027, 8.027, 0.0], [2.816, -4.353, 38.188]], "species": ["Rh", "Rh", "Rh", "Rh", "Rh", "Rh", "Nb", "Nb", "Nb", "Nb", "Nb", "Nb", "Rh", "Rh", "Rh", "Rh", "Rh", "Rh", "Ge", "Ge", "Ge", "Rh", "Ge", "Ge", "Ge", "Nb", "Ge", "Ge", "Ge", "Ge", "Ge", "Ge", "Ge", "Ge", "Ge", "Ge", "Ge", "Ge", "Ge", "Ge", "Ge", "Ge", "Ge", "Ge", "Ge", "Ge", "Ge", "Ge", "Ge", "Ge", "Ge", "Ge", "Ge", "Ge", "Ge", "Ge", "Ge", "Ge", "Ge", "Ge", "Ge", "Ge", "Ge", "Ge", "Ge", "Ge", "Ge", "Ge", "Ge", "Ge", "Ge", "Ge", "Ge", "Ge", "Ge", "Ge", "Ge", "Ge", "Ge", "Ge", "Ge", "Ge", "Ge", "Ge", "Ge", "Rh", "Ge", "Ge", "Ge", "Rh", "Ge", "Ge", "Ge", "Rh", "Rh", "Rh", "Rh", "Rh", "Rh", "Nb", "Nb", "Nb", "Nb", "Nb", "Nb", "Rh", "Rh", "Rh", "Rh", "Rh", "Rh", "Nb", "Nb", "Nb", "Nb", "Nb", "Nb", "Rh", "Rh", "Rh", "Rh", "Rh", "Rh", "Nb", "Nb", "Nb", "Nb", "Nb", "Nb"], "cartesian_positions_angstrom": [[-5.882, 8.089, -16.785], [-3.853, 10.105, -16.777], [-0.669, 2.876, -16.758], [1.355, 4.908, -16.759], [-3.042, 5.242, -16.641], [-1.004, 7.267, -16.63], [-3.561, 7.737, -15.378], [1.793, 2.418, -15.512], [-0.783, 5.039, -15.123], [3.749, 4.437, -15.536], [-1.563, 9.756, -15.1], [1.206, 7.049, -14.961], [-6.103, 8.285, -13.918], [-4.03, 10.251, -13.91], [-0.314, 2.516, -13.761], [-3.18, 5.332, -13.736], [1.635, 4.56, -13.788], [-1.313, 7.365, -13.694], [-3.837, 7.71, -12.85], [-0.854, 4.7, -12.583], [1.884, 2.341, -12.493], [-5.689, 5.946, -12.216], [-7.421, 7.664, -11.974], [-1.146, 1.367, -11.827], [-0.004, 8.151, -11.75], [-2.779, 6.247, -10.737], [-3.338, 8.984, -10.562], [-0.248, 5.976, -10.529], [-5.643, 9.99, -10.013], [1.998, 5.998, -9.648], [-5.207, 6.09, -9.675], [-2.119, 4.314, -8.739], [-2.081, 7.845, -8.549], [-6.038, 8.067, -8.489], [2.048, 3.892, -8.445], [-0.1, 4.019, -7.192], [-4.012, 3.988, -7.132], [-4.026, 8.089, -7.045], [-8.013, 8.023, -7.037], [-0.025, 2.047, -5.693], [0.013, 5.998, -5.699], [-4.034, 6.015, -5.698], [-4.0, 10.048, -5.627], [-2.007, 10.033, -4.257], [2.007, 2.007, -4.257], [2.007, 6.02, -4.257], [-2.007, 6.02, -4.257], [-6.02, 8.027, -2.838], [2.007, 4.013, -2.838], [-2.007, 4.013, -2.838], [-2.007, 8.027, -2.838], [0.0, 8.027, -1.419], [-4.013, 8.027, -1.419], [4.013, 4.013, -1.419], [0.0, 4.013, -1.419], [-4.013, 6.02, 0.0], [-4.013, 10.033, 0.0], [0.0, 2.007, 0.0], [0.0, 6.02, 0.0], [2.007, 6.02, 1.419], [-2.007, 6.02, 1.419], [-2.007, 10.033, 1.419], [2.007, 2.007, 1.419], [-2.007, 4.013, 2.838], [-2.007, 8.027, 2.838], [-6.02, 8.027, 2.838], [2.007, 4.013, 2.838], [4.013, 4.013, 4.257], [0.0, 4.013, 4.257], [0.0, 8.027, 4.257], [-4.013, 8.027, 4.257], [-0.039, 2.007, 5.688], [0.025, 6.04, 5.678], [-3.979, 5.988, 5.719], [-4.032, 10.04, 5.63], [-6.03, 9.989, 7.04], [-2.061, 9.982, 7.064], [-2.032, 2.068, 7.17], [-1.916, 6.03, 7.159], [2.013, 3.97, 8.424], [-5.885, 7.99, 8.426], [-2.382, 8.008, 8.599], [-2.047, 4.053, 8.703], [-4.189, 5.177, 9.523], [-7.947, 7.979, 9.74], [-4.242, 7.632, 10.148], [1.417, 4.309, 10.807], [0.187, 6.441, 10.763], [-3.396, 9.902, 10.931], [-1.605, 8.023, 11.09], [-1.287, 3.353, 11.094], [-6.08, 8.638, 11.598], [-3.275, 6.203, 11.861], [-0.469, 1.121, 11.94], [1.841, 2.837, 12.69], [-5.716, 6.409, 12.715], [-3.263, 3.882, 12.717], [-1.038, 5.7, 12.769], [-3.808, 8.503, 12.877], [1.446, 5.364, 13.768], [-4.099, 10.812, 14.273], [-1.466, 8.028, 14.188], [-0.564, 3.319, 13.782], [-6.137, 8.735, 14.353], [-3.398, 5.992, 14.504], [-5.723, 6.404, 15.656], [-2.832, 3.516, 15.499], [-0.846, 5.596, 15.542], [1.467, 3.268, 15.589], [-3.726, 8.436, 15.677], [-0.569, 1.26, 15.564], [-1.272, 8.039, 17.072], [1.303, 5.442, 17.176], [-4.104, 10.863, 17.021], [-3.277, 6.035, 17.197], [-0.721, 3.457, 17.09], [-6.117, 8.857, 17.047], [-5.737, 6.451, 18.455], [-2.925, 3.637, 18.586], [-0.45, 1.171, 18.594], [-3.724, 8.474, 18.465], [-0.908, 5.661, 18.596], [1.574, 3.178, 18.588], [-1.408, 8.141, 19.856], [1.399, 5.355, 20.286], [-4.046, 10.775, 19.83], [-3.422, 6.145, 19.922], [-0.63, 3.375, 20.163], [-6.067, 8.777, 19.832]]}}, {"contact_face": "(001)", "contact_strains_percent": [-0.4, -0.4], "area_angstrom2": 64.4, "formula": "Ge58Nb26Rh32", "electron_barrier_eV": 0.39, "hole_barrier_eV": 0.26, "interface_energy_J_per_m2": 0.59, "rough_electron_barriers_at_the_semiconductors_upper_and_lower_faces_from_the_field_in_its_middle_eV": [0.26, 0.52], "depth_of_the_deepest_atom_whose_bonding_differs_from_the_bulks_angstrom": 5.7, "k_mesh": [4, 4, 1], "largest_force_eV_per_angstrom": 0.083, "relaxation_settled": true, "thickest_mixed_layer_angstrom": 1.8, "contact_atoms": 58, "contact_atoms_over_3.6_angstrom_from_the_semiconductors": 32, "structure_from_the_learned_potential": {"lattice_angstrom": [[8.027, 0.0, 0.0], [0.0, 8.027, 0.0], [-4.02, -1.595, 33.917]], "species": ["Nb", "Nb", "Nb", "Nb", "Nb", "Nb", "Nb", "Nb", "Rh", "Rh", "Rh", "Rh", "Rh", "Rh", "Rh", "Rh", "Ge", "Ge", "Ge", "Ge", "Ge", "Ge", "Ge", "Ge", "Ge", "Ge", "Ge", "Ge", "Ge", "Ge", "Ge", "Ge", "Ge", "Ge", "Ge", "Ge", "Ge", "Ge", "Ge", "Ge", "Ge", "Ge", "Ge", "Ge", "Ge", "Ge", "Ge", "Ge", "Ge", "Ge", "Ge", "Ge", "Ge", "Ge", "Ge", "Ge", "Ge", "Ge", "Ge", "Ge", "Ge", "Ge", "Ge", "Ge", "Ge", "Ge", "Ge", "Ge", "Nb", "Nb", "Ge", "Ge", "Ge", "Ge", "Ge", "Ge", "Rh", "Rh", "Rh", "Rh", "Rh", "Rh", "Rh", "Rh", "Nb", "Nb", "Nb", "Nb", "Nb", "Nb", "Nb", "Nb", "Rh", "Rh", "Rh", "Rh", "Rh", "Rh", "Rh", "Rh", "Nb", "Nb", "Nb", "Nb", "Nb", "Nb", "Nb", "Nb", "Rh", "Rh", "Rh", "Rh", "Rh", "Rh", "Rh", "Rh"], "cartesian_positions_angstrom": [[6.01, 6.067, -13.432], [6.008, 1.961, -13.443], [2.016, 6.067, -13.433], [2.016, 1.96, -13.443], [4.013, 3.979, -13.264], [8.026, 8.059, -13.285], [4.012, 8.058, -13.292], [8.027, 3.977, -13.256], [8.029, 6.012, -11.475], [4.016, 6.012, -11.465], [4.015, 2.01, -11.432], [8.028, 2.01, -11.44], [6.023, 8.03, -11.388], [2.01, 8.03, -11.388], [6.024, 4.009, -11.432], [2.01, 4.009, -11.431], [6.024, 6.009, -10.011], [2.004, 6.009, -10.011], [6.022, 2.019, -9.989], [2.004, 2.019, -9.989], [6.027, 4.022, -8.526], [2.013, 4.022, -8.526], [6.027, 8.021, -8.542], [2.014, 8.022, -8.542], [4.019, 4.022, -7.112], [8.033, 4.021, -7.111], [8.033, 8.028, -7.125], [4.02, 8.028, -7.126], [4.014, 6.028, -5.686], [4.014, 2.007, -5.691], [0.001, 6.028, -5.685], [0.001, 2.007, -5.69], [6.02, 2.007, -4.257], [6.02, 6.02, -4.257], [2.007, 2.007, -4.257], [2.007, 6.02, -4.257], [6.02, 4.013, -2.838], [6.02, 8.027, -2.838], [2.007, 4.013, -2.838], [2.007, 8.027, -2.838], [0.0, 0.0, -1.419], [0.0, 4.013, -1.419], [4.013, 0.0, -1.419], [4.013, 4.013, -1.419], [0.0, 2.007, 0.0], [0.0, 6.02, 0.0], [4.013, 2.007, 0.0], [4.013, 6.02, 0.0], [2.007, 6.02, 1.419], [2.007, 2.007, 1.419], [6.02, 6.02, 1.419], [6.02, 2.007, 1.419], [2.007, 8.027, 2.838], [2.007, 4.013, 2.838], [6.02, 8.027, 2.838], [6.02, 4.013, 2.838], [4.013, 4.013, 4.257], [4.013, 0.0, 4.257], [8.027, 4.013, 4.257], [8.027, 0.0, 4.257], [4.013, 6.066, 5.683], [4.011, 1.972, 5.685], [8.023, 6.004, 5.672], [8.027, 2.053, 5.76], [1.969, 6.196, 7.146], [6.051, 6.186, 7.152], [5.957, 2.197, 7.184], [2.067, 2.195, 7.185], [4.005, 4.238, 7.737], [8.02, 6.471, 8.933], [1.837, 0.511, 9.117], [6.187, 0.516, 9.118], [6.196, 4.333, 9.286], [1.826, 4.338, 9.274], [4.012, 6.324, 9.349], [4.013, 2.423, 9.524], [4.014, 0.341, 10.592], [4.015, 4.432, 10.937], [8.03, 4.417, 10.86], [8.026, 0.406, 10.816], [6.049, 6.426, 10.882], [1.98, 6.425, 10.884], [1.973, 2.393, 11.028], [6.055, 2.392, 11.028], [4.012, 2.331, 12.824], [2.003, 0.33, 12.839], [6.017, 0.33, 12.841], [1.999, 4.514, 12.846], [6.025, 4.514, 12.848], [8.024, 6.497, 12.847], [4.011, 6.497, 12.872], [8.025, 2.358, 12.9], [2.012, 2.417, 14.707], [8.028, 0.406, 14.85], [2.002, 6.434, 14.831], [8.028, 4.428, 14.75], [6.017, 2.417, 14.708], [4.015, 0.416, 14.817], [6.027, 6.434, 14.832], [4.015, 4.413, 14.719], [8.023, 2.465, 16.703], [5.996, 0.477, 16.704], [8.023, 6.382, 16.716], [5.996, 4.364, 16.692], [4.009, 2.46, 16.706], [2.024, 0.477, 16.704], [4.009, 6.381, 16.705], [2.021, 4.364, 16.692], [2.005, 2.422, 18.674], [8.026, 0.414, 18.59], [2.006, 6.431, 18.58], [8.025, 4.423, 18.663], [6.019, 2.422, 18.673], [4.013, 0.413, 18.621], [6.019, 6.431, 18.58], [4.012, 4.423, 18.687]]}, "structure_relaxed_in_r2scan": {"lattice_angstrom": [[8.027, 0.0, 0.0], [0.0, 8.027, 0.0], [-4.019, -1.58, 33.851]], "species": ["Nb", "Nb", "Nb", "Nb", "Nb", "Nb", "Nb", "Nb", "Rh", "Rh", "Rh", "Rh", "Rh", "Rh", "Rh", "Rh", "Ge", "Ge", "Ge", "Ge", "Ge", "Ge", "Ge", "Ge", "Ge", "Ge", "Ge", "Ge", "Ge", "Ge", "Ge", "Ge", "Ge", "Ge", "Ge", "Ge", "Ge", "Ge", "Ge", "Ge", "Ge", "Ge", "Ge", "Ge", "Ge", "Ge", "Ge", "Ge", "Ge", "Ge", "Ge", "Ge", "Ge", "Ge", "Ge", "Ge", "Ge", "Ge", "Ge", "Ge", "Ge", "Ge", "Ge", "Ge", "Ge", "Ge", "Ge", "Ge", "Nb", "Nb", "Ge", "Ge", "Ge", "Ge", "Ge", "Ge", "Rh", "Rh", "Rh", "Rh", "Rh", "Rh", "Rh", "Rh", "Nb", "Nb", "Nb", "Nb", "Nb", "Nb", "Nb", "Nb", "Rh", "Rh", "Rh", "Rh", "Rh", "Rh", "Rh", "Rh", "Nb", "Nb", "Nb", "Nb", "Nb", "Nb", "Nb", "Nb", "Rh", "Rh", "Rh", "Rh", "Rh", "Rh", "Rh", "Rh"], "cartesian_positions_angstrom": [[6.012, 6.156, -13.348], [6.005, 1.875, -13.366], [2.024, 6.156, -13.349], [2.029, 1.876, -13.366], [4.018, 3.951, -13.173], [8.03, 8.086, -13.227], [4.017, 8.073, -13.219], [8.031, 3.938, -13.192], [8.03, 5.987, -11.472], [4.017, 5.989, -11.422], [4.017, 2.021, -11.36], [8.03, 2.024, -11.378], [6.028, 8.029, -11.321], [2.005, 8.03, -11.32], [6.025, 4.004, -11.417], [2.009, 4.004, -11.417], [6.05, 5.994, -9.989], [1.986, 5.994, -9.989], [6.032, 2.032, -9.941], [2.003, 2.033, -9.941], [6.019, 4.026, -8.514], [2.007, 4.027, -8.514], [6.019, 8.012, -8.553], [2.009, 8.013, -8.553], [4.014, 4.019, -7.104], [8.027, 4.019, -7.103], [8.027, 8.024, -7.136], [4.014, 8.024, -7.136], [4.013, 6.029, -5.688], [4.013, 2.0, -5.692], [-0.0, 6.03, -5.687], [-0.0, 2.0, -5.692], [6.02, 2.007, -4.257], [6.02, 6.02, -4.257], [2.007, 2.007, -4.257], [2.007, 6.02, -4.257], [6.02, 4.013, -2.838], [6.02, 8.027, -2.838], [2.007, 4.013, -2.838], [2.007, 8.027, -2.838], [0.0, 0.0, -1.419], [0.0, 4.013, -1.419], [4.013, 0.0, -1.419], [4.013, 4.013, -1.419], [0.0, 2.007, 0.0], [0.0, 6.02, 0.0], [4.013, 2.007, 0.0], [4.013, 6.02, 0.0], [2.007, 6.02, 1.419], [2.007, 2.007, 1.419], [6.02, 6.02, 1.419], [6.02, 2.007, 1.419], [2.007, 8.027, 2.838], [2.007, 4.013, 2.838], [6.02, 8.027, 2.838], [6.02, 4.013, 2.838], [4.013, 4.013, 4.257], [4.013, 0.0, 4.257], [8.027, 4.013, 4.257], [8.027, 0.0, 4.257], [4.012, 6.05, 5.648], [4.012, 1.946, 5.705], [8.026, 6.015, 5.665], [8.025, 2.059, 5.765], [1.97, 6.149, 7.206], [6.053, 6.152, 7.204], [5.961, 2.19, 7.211], [2.064, 2.19, 7.211], [4.016, 4.263, 7.704], [8.025, 6.432, 8.914], [1.822, 0.555, 9.229], [6.2, 0.556, 9.23], [6.138, 4.347, 9.38], [1.886, 4.349, 9.379], [4.013, 6.393, 9.38], [4.012, 2.416, 9.498], [4.011, 0.384, 10.655], [4.011, 4.444, 10.866], [8.025, 4.476, 10.894], [8.024, 0.41, 10.878], [6.051, 6.456, 10.908], [1.971, 6.456, 10.906], [1.977, 2.419, 11.019], [6.044, 2.418, 11.022], [4.009, 2.389, 12.834], [2.05, 0.336, 12.869], [5.974, 0.335, 12.871], [2.022, 4.536, 12.888], [6.002, 4.536, 12.888], [8.027, 6.503, 12.868], [4.01, 6.464, 12.879], [8.026, 2.37, 12.911], [2.011, 2.425, 14.705], [8.025, 0.406, 14.864], [2.008, 6.458, 14.906], [8.025, 4.453, 14.769], [6.012, 2.425, 14.703], [4.012, 0.416, 14.872], [6.016, 6.459, 14.904], [4.012, 4.438, 14.785], [8.024, 2.503, 16.74], [6.011, 0.601, 16.725], [8.024, 6.357, 16.718], [6.017, 4.271, 16.715], [4.012, 2.505, 16.744], [2.013, 0.6, 16.725], [4.013, 6.346, 16.713], [2.006, 4.269, 16.715], [2.003, 2.428, 18.745], [8.025, 0.409, 18.583], [2.003, 6.443, 18.518], [8.025, 4.439, 18.695], [6.019, 2.429, 18.745], [4.011, 0.404, 18.596], [6.019, 6.443, 18.519], [4.011, 4.44, 18.709]]}}, {"contact_face": "(001)", "contact_strains_percent": [-0.4, -0.4], "area_angstrom2": 80.5, "formula": "Ge79Nb32Rh41", "electron_barrier_eV": 0.56, "hole_barrier_eV": 0.09, "interface_energy_J_per_m2": 0.57, "rough_electron_barriers_at_the_semiconductors_upper_and_lower_faces_from_the_field_in_its_middle_eV": [0.89, 0.24], "depth_of_the_deepest_atom_whose_bonding_differs_from_the_bulks_angstrom": 5.7, "k_mesh": [4, 4, 1], "largest_force_eV_per_angstrom": 0.037, "relaxation_settled": true, "thickest_mixed_layer_angstrom": 2.0, "contact_atoms": 73, "contact_atoms_over_3.6_angstrom_from_the_semiconductors": 39, "structure_from_the_learned_potential": {"lattice_angstrom": [[4.013, 8.027, 0.0], [-8.027, 4.013, 0.0], [-3.679, 0.455, 35.181]], "species": ["Nb", "Nb", "Nb", "Nb", "Nb", "Nb", "Nb", "Nb", "Nb", "Nb", "Rh", "Rh", "Rh", "Rh", "Rh", "Rh", "Rh", "Rh", "Rh", "Rh", "Ge", "Ge", "Ge", "Ge", "Ge", "Ge", "Nb", "Ge", "Ge", "Rh", "Ge", "Ge", "Ge", "Ge", "Ge", "Ge", "Ge", "Ge", "Ge", "Ge", "Ge", "Ge", "Ge", "Ge", "Ge", "Ge", "Ge", "Ge", "Ge", "Ge", "Ge", "Ge", "Ge", "Ge", "Ge", "Ge", "Ge", "Ge", "Ge", "Ge", "Ge", "Ge", "Ge", "Ge", "Ge", "Ge", "Ge", "Ge", "Ge", "Ge", "Ge", "Ge", "Ge", "Ge", "Ge", "Ge", "Ge", "Ge", "Ge", "Ge", "Ge", "Ge", "Ge", "Ge", "Ge", "Ge", "Ge", "Ge", "Ge", "Ge", "Ge", "Ge", "Nb", "Ge", "Ge", "Ge", "Ge", "Ge", "Ge", "Ge", "Ge", "Ge", "Rh", "Rh", "Rh", "Rh", "Rh", "Rh", "Rh", "Rh", "Rh", "Rh", "Nb", "Nb", "Nb", "Nb", "Nb", "Nb", "Nb", "Nb", "Nb", "Nb", "Rh", "Rh", "Rh", "Rh", "Rh", "Rh", "Rh", "Rh", "Rh", "Rh", "Nb", "Nb", "Nb", "Nb", "Nb", "Nb", "Nb", "Nb", "Nb", "Nb", "Rh", "Rh", "Rh", "Rh", "Rh", "Rh", "Rh", "Rh", "Rh", "Rh"], "cartesian_positions_angstrom": [[-4.364, 5.623, -14.302], [-3.972, 8.467, -14.282], [-4.719, 2.808, -14.271], [1.239, 4.84, -14.256], [-1.06, 7.981, -14.238], [-1.926, 2.326, -14.251], [-1.51, 5.127, -14.239], [-3.594, 11.309, -14.235], [0.833, 2.002, -14.213], [1.661, 7.621, -14.206], [-2.374, 9.592, -12.409], [-3.185, 4.023, -12.382], [-2.703, 6.853, -12.385], [-5.503, 7.218, -12.307], [-5.945, 4.389, -12.268], [2.864, 5.988, -12.247], [-0.326, 3.575, -12.257], [0.395, 9.247, -12.185], [-0.772, 0.802, -12.107], [0.027, 6.374, -12.104], [1.345, 4.728, -10.791], [-4.24, 5.729, -10.796], [-2.049, 2.617, -10.743], [-3.572, 11.044, -10.735], [1.545, 7.69, -10.716], [0.888, 2.002, -10.703], [-3.786, 8.322, -10.353], [-1.164, 9.635, -10.295], [-1.537, 6.174, -10.219], [-4.221, 3.676, -9.561], [-6.436, 4.327, -8.936], [-1.822, 4.147, -8.714], [-1.849, 7.997, -8.514], [2.042, 4.898, -8.426], [1.956, 7.405, -8.313], [-3.984, 8.064, -7.207], [0.084, 4.027, -7.151], [-3.885, 3.988, -7.198], [4.001, 8.043, -7.101], [0.018, 7.995, -6.973], [0.016, 10.076, -5.68], [-4.026, 6.004, -5.771], [-3.967, 10.038, -5.697], [-0.003, 2.024, -5.698], [-0.036, 5.964, -5.629], [2.007, 6.02, -4.257], [-2.007, 2.007, -4.257], [-2.007, 6.02, -4.257], [-2.007, 10.033, -4.257], [-6.02, 6.02, -4.257], [2.007, 8.027, -2.838], [-2.007, 4.013, -2.838], [-2.007, 8.027, -2.838], [-6.02, 4.013, -2.838], [-6.02, 8.027, -2.838], [-4.013, 8.027, -1.419], [0.0, 0.0, -1.419], [0.0, 4.013, -1.419], [0.0, 8.027, -1.419], [-4.013, 4.013, -1.419], [-4.013, 10.033, 0.0], [0.0, 2.007, 0.0], [0.0, 6.02, 0.0], [0.0, 10.033, 0.0], [-4.013, 6.02, 0.0], [-2.007, 6.02, 1.419], [-2.007, 10.033, 1.419], [-6.02, 6.02, 1.419], [2.007, 6.02, 1.419], [-2.007, 2.007, 1.419], [-2.007, 8.027, 2.838], [-6.02, 4.013, 2.838], [-6.02, 8.027, 2.838], [2.007, 8.027, 2.838], [-2.007, 4.013, 2.838], [0.0, 4.013, 4.257], [0.0, 8.027, 4.257], [-4.013, 4.013, 4.257], [-4.013, 8.027, 4.257], [0.0, 0.0, 4.257], [0.224, 5.982, 5.83], [0.004, 10.096, 5.687], [-4.085, 5.93, 5.66], [-4.217, 10.11, 5.828], [0.096, 2.017, 5.712], [3.023, 3.773, 7.552], [2.078, 8.437, 7.204], [-2.488, 8.023, 7.468], [-1.995, 5.659, 7.017], [-6.011, 2.423, 7.071], [-2.045, 2.805, 7.098], [-6.082, 5.517, 7.315], [1.986, 6.108, 7.909], [-2.085, 8.082, 9.824], [0.741, 7.676, 9.618], [-4.942, 8.286, 9.958], [0.297, 4.86, 9.538], [-4.383, 11.265, 9.633], [-2.68, 2.514, 9.59], [-5.624, 3.019, 9.572], [0.381, 2.088, 9.69], [-2.568, 5.366, 9.623], [-0.375, 9.32, 11.041], [-1.165, 3.698, 11.14], [-1.571, 0.897, 11.14], [-4.015, 4.071, 11.132], [-0.815, 6.462, 11.22], [1.982, 6.087, 11.166], [-3.21, 9.688, 11.255], [-3.62, 6.84, 11.41], [-6.81, 4.434, 11.265], [-6.432, 7.236, 11.586], [-2.88, 2.472, 13.183], [0.834, 7.778, 13.192], [-1.898, 8.069, 13.236], [-2.367, 5.195, 13.239], [-4.426, 11.344, 13.215], [0.37, 4.967, 13.251], [-5.195, 5.508, 13.238], [-5.583, 2.761, 13.232], [-0.156, 2.031, 13.252], [-4.743, 8.577, 13.286], [2.007, 6.092, 15.138], [-6.417, 7.265, 15.015], [-6.825, 4.458, 15.135], [-3.204, 9.683, 15.161], [-0.788, 6.482, 15.17], [-1.205, 3.666, 15.166], [-1.616, 0.863, 15.197], [-3.61, 6.86, 15.086], [-4.008, 4.047, 15.198], [-0.387, 9.281, 15.235], [0.431, 4.83, 17.077], [0.049, 2.075, 17.07], [-4.423, 11.278, 17.089], [-4.852, 8.46, 17.054], [-2.401, 5.284, 17.081], [-2.774, 2.47, 17.103], [0.809, 7.628, 17.101], [-5.226, 5.71, 17.053], [-5.645, 2.881, 17.088], [-2.054, 8.058, 17.07], [2.012, 6.068, 19.046], [-6.401, 7.273, 19.059], [-6.817, 4.463, 19.008], [-3.217, 9.668, 18.995], [-0.808, 6.484, 19.001], [-1.204, 3.666, 19.017], [-1.612, 0.853, 19.003], [-3.617, 6.868, 19.002], [-4.015, 4.058, 18.986], [-0.406, 9.279, 18.962]]}, "structure_relaxed_in_r2scan": {"lattice_angstrom": [[4.013, 8.027, 0.0], [-8.027, 4.013, 0.0], [-3.724, 0.489, 35.155]], "species": ["Nb", "Nb", "Nb", "Nb", "Nb", "Nb", "Nb", "Nb", "Nb", "Nb", "Rh", "Rh", "Rh", "Rh", "Rh", "Rh", "Rh", "Rh", "Rh", "Rh", "Ge", "Ge", "Ge", "Ge", "Ge", "Ge", "Nb", "Ge", "Ge", "Rh", "Ge", "Ge", "Ge", "Ge", "Ge", "Ge", "Ge", "Ge", "Ge", "Ge", "Ge", "Ge", "Ge", "Ge", "Ge", "Ge", "Ge", "Ge", "Ge", "Ge", "Ge", "Ge", "Ge", "Ge", "Ge", "Ge", "Ge", "Ge", "Ge", "Ge", "Ge", "Ge", "Ge", "Ge", "Ge", "Ge", "Ge", "Ge", "Ge", "Ge", "Ge", "Ge", "Ge", "Ge", "Ge", "Ge", "Ge", "Ge", "Ge", "Ge", "Ge", "Ge", "Ge", "Ge", "Ge", "Ge", "Ge", "Ge", "Ge", "Ge", "Ge", "Ge", "Nb", "Ge", "Ge", "Ge", "Ge", "Ge", "Ge", "Ge", "Ge", "Ge", "Rh", "Rh", "Rh", "Rh", "Rh", "Rh", "Rh", "Rh", "Rh", "Rh", "Nb", "Nb", "Nb", "Nb", "Nb", "Nb", "Nb", "Nb", "Nb", "Nb", "Rh", "Rh", "Rh", "Rh", "Rh", "Rh", "Rh", "Rh", "Rh", "Rh", "Nb", "Nb", "Nb", "Nb", "Nb", "Nb", "Nb", "Nb", "Nb", "Nb", "Rh", "Rh", "Rh", "Rh", "Rh", "Rh", "Rh", "Rh", "Rh", "Rh"], "cartesian_positions_angstrom": [[-4.294, 5.618, -14.284], [-3.944, 8.403, -14.264], [-4.671, 2.822, -14.24], [1.271, 4.782, -14.22], [-1.058, 7.966, -14.225], [-1.883, 2.35, -14.206], [-1.474, 5.121, -14.213], [-3.559, 11.257, -14.203], [0.887, 1.975, -14.18], [1.678, 7.593, -14.171], [-2.332, 9.581, -12.39], [-3.152, 4.008, -12.345], [-2.672, 6.838, -12.33], [-5.466, 7.21, -12.262], [-5.912, 4.376, -12.236], [2.905, 5.967, -12.244], [-0.277, 3.549, -12.215], [0.44, 9.218, -12.195], [-0.727, 0.774, -12.108], [0.065, 6.361, -12.086], [1.372, 4.725, -10.767], [-4.219, 5.694, -10.796], [-2.013, 2.579, -10.743], [-3.504, 11.043, -10.731], [1.603, 7.669, -10.719], [0.91, 1.963, -10.684], [-3.766, 8.35, -10.348], [-1.071, 9.656, -10.292], [-1.504, 6.143, -10.213], [-4.16, 3.688, -9.505], [-6.383, 4.35, -8.877], [-1.817, 4.157, -8.683], [-1.858, 7.996, -8.52], [2.031, 4.865, -8.381], [1.955, 7.37, -8.313], [-3.973, 8.074, -7.184], [0.07, 4.011, -7.111], [-3.866, 4.007, -7.142], [3.99, 8.034, -7.096], [0.019, 7.997, -6.985], [0.014, 10.066, -5.67], [-4.031, 6.022, -5.746], [-3.97, 10.043, -5.681], [-0.003, 2.005, -5.682], [-0.038, 5.975, -5.628], [2.007, 6.02, -4.257], [-2.007, 2.007, -4.257], [-2.007, 6.02, -4.257], [-2.007, 10.033, -4.257], [-6.02, 6.02, -4.257], [2.007, 8.027, -2.838], [-2.007, 4.013, -2.838], [-2.007, 8.027, -2.838], [-6.02, 4.013, -2.838], [-6.02, 8.027, -2.838], [-4.013, 8.027, -1.419], [0.0, 0.0, -1.419], [0.0, 4.013, -1.419], [0.0, 8.027, -1.419], [-4.013, 4.013, -1.419], [-4.013, 10.033, 0.0], [0.0, 2.007, 0.0], [0.0, 6.02, 0.0], [0.0, 10.033, 0.0], [-4.013, 6.02, 0.0], [-2.007, 6.02, 1.419], [-2.007, 10.033, 1.419], [-6.02, 6.02, 1.419], [2.007, 6.02, 1.419], [-2.007, 2.007, 1.419], [-2.007, 8.027, 2.838], [-6.02, 4.013, 2.838], [-6.02, 8.027, 2.838], [2.007, 8.027, 2.838], [-2.007, 4.013, 2.838], [0.0, 4.013, 4.257], [0.0, 8.027, 4.257], [-4.013, 4.013, 4.257], [-4.013, 8.027, 4.257], [0.0, 0.0, 4.257], [0.195, 5.995, 5.805], [0.018, 10.082, 5.697], [-4.074, 5.929, 5.636], [-4.182, 10.125, 5.834], [0.142, 2.038, 5.701], [3.072, 3.812, 7.552], [2.085, 8.443, 7.239], [-2.439, 8.053, 7.502], [-2.0, 5.713, 7.004], [-5.987, 2.42, 7.092], [-2.011, 2.802, 7.121], [-6.014, 5.577, 7.28], [1.964, 6.101, 7.916], [-2.079, 8.103, 9.854], [0.733, 7.686, 9.686], [-4.919, 8.349, 9.947], [0.292, 4.863, 9.577], [-4.421, 11.319, 9.674], [-2.692, 2.498, 9.661], [-5.625, 3.036, 9.611], [0.324, 2.069, 9.7], [-2.553, 5.343, 9.638], [-0.396, 9.337, 11.105], [-1.182, 3.704, 11.193], [-1.604, 0.886, 11.246], [-4.019, 4.08, 11.195], [-0.833, 6.467, 11.273], [1.965, 6.097, 11.194], [-3.224, 9.72, 11.282], [-3.625, 6.856, 11.358], [-6.829, 4.452, 11.283], [-6.448, 7.268, 11.466], [-2.848, 2.495, 13.216], [0.764, 7.742, 13.213], [-1.993, 8.106, 13.208], [-2.39, 5.247, 13.272], [-4.442, 11.338, 13.232], [0.367, 4.889, 13.253], [-5.197, 5.598, 13.246], [-5.588, 2.843, 13.257], [-0.079, 2.03, 13.281], [-4.798, 8.54, 13.303], [1.989, 6.099, 15.132], [-6.434, 7.288, 15.105], [-6.837, 4.468, 15.147], [-3.218, 9.693, 15.139], [-0.81, 6.493, 15.16], [-1.22, 3.674, 15.168], [-1.635, 0.868, 15.154], [-3.62, 6.883, 15.138], [-4.022, 4.067, 15.184], [-0.409, 9.288, 15.173], [0.42, 4.883, 17.087], [0.006, 2.072, 17.078], [-4.43, 11.284, 17.094], [-4.848, 8.492, 17.068], [-2.403, 5.291, 17.096], [-2.809, 2.458, 17.108], [0.812, 7.675, 17.106], [-5.237, 5.704, 17.083], [-5.656, 2.859, 17.095], [-2.038, 8.081, 17.095], [2.003, 6.085, 19.059], [-6.416, 7.278, 19.026], [-6.825, 4.464, 19.003], [-3.217, 9.684, 19.042], [-0.82, 6.494, 19.027], [-1.221, 3.675, 19.019], [-1.623, 0.868, 19.04], [-3.619, 6.878, 19.022], [-4.025, 4.062, 19.003], [-0.427, 9.292, 19.03]]}}, {"contact_face": "(110)", "contact_strains_percent": [4.2, -0.4], "area_angstrom2": 64.4, "formula": "Ge68Nb26Rh30", "electron_barrier_eV": 0.43, "hole_barrier_eV": 0.22, "interface_energy_J_per_m2": 0.46, "rough_electron_barriers_at_the_semiconductors_upper_and_lower_faces_from_the_field_in_its_middle_eV": [0.49, 0.38], "k_mesh": [4, 4, 1], "largest_force_eV_per_angstrom": 0.083, "relaxation_settled": true, "thickest_mixed_layer_angstrom": 1.8, "contact_atoms": 56, "contact_atoms_over_3.6_angstrom_from_the_semiconductors": 31, "structure_from_the_learned_potential": {"lattice_angstrom": [[8.027, 0.0, 0.0], [0.0, 8.027, 0.0], [-0.165, 0.023, 37.459]], "species": ["Nb", "Nb", "Nb", "Nb", "Rh", "Rh", "Rh", "Rh", "Nb", "Nb", "Nb", "Nb", "Rh", "Rh", "Rh", "Rh", "Ge", "Ge", "Ge", "Ge", "Ge", "Ge", "Ge", "Ge", "Ge", "Ge", "Ge", "Ge", "Ge", "Ge", "Ge", "Ge", "Ge", "Ge", "Ge", "Ge", "Ge", "Ge", "Ge", "Ge", "Ge", "Ge", "Ge", "Ge", "Ge", "Ge", "Ge", "Ge", "Ge", "Ge", "Ge", "Ge", "Ge", "Ge", "Ge", "Ge", "Ge", "Ge", "Ge", "Ge", "Ge", "Ge", "Ge", "Ge", "Ge", "Ge", "Ge", "Ge", "Ge", "Ge", "Ge", "Ge", "Ge", "Ge", "Ge", "Ge", "Ge", "Ge", "Ge", "Ge", "Rh", "Ge", "Rh", "Ge", "Nb", "Nb", "Rh", "Ge", "Rh", "Rh", "Rh", "Ge", "Nb", "Rh", "Nb", "Rh", "Rh", "Rh", "Nb", "Nb", "Rh", "Rh", "Rh", "Rh", "Nb", "Nb", "Nb", "Nb", "Rh", "Rh", "Rh", "Rh", "Nb", "Nb", "Nb", "Nb", "Rh", "Rh", "Rh", "Rh", "Nb", "Nb", "Nb", "Nb"], "cartesian_positions_angstrom": [[6.042, 8.028, -15.175], [2.03, 4.019, -15.136], [2.029, 8.053, -15.079], [6.042, 4.041, -15.114], [4.057, 2.02, -14.983], [8.041, 6.032, -14.985], [8.024, 2.021, -14.984], [4.038, 6.032, -14.988], [2.015, 2.236, -13.184], [6.028, 6.262, -13.177], [6.032, 1.803, -13.179], [2.017, 5.828, -13.183], [7.903, 4.024, -13.036], [3.923, 8.037, -13.032], [4.184, 4.024, -13.037], [0.138, 8.037, -13.032], [8.035, 6.028, -11.409], [4.023, 6.023, -11.408], [8.036, 2.019, -11.407], [4.024, 2.023, -11.411], [6.029, 1.992, -9.95], [2.015, 6.006, -9.953], [6.03, 6.045, -9.949], [2.017, 2.031, -9.953], [2.014, 8.032, -8.558], [6.027, 4.019, -8.555], [6.026, 8.033, -8.519], [2.014, 4.019, -8.522], [8.04, 0.004, -7.111], [8.026, 4.017, -7.111], [4.011, 8.03, -7.11], [4.026, 4.018, -7.111], [4.014, 6.023, -5.682], [4.014, 2.011, -5.682], [0.002, 6.023, -5.682], [0.001, 2.01, -5.682], [6.02, 2.007, -4.257], [6.02, 6.02, -4.257], [2.007, 2.007, -4.257], [2.007, 6.02, -4.257], [6.02, 4.013, -2.838], [6.02, 8.027, -2.838], [2.007, 4.013, -2.838], [2.007, 8.027, -2.838], [0.0, 0.0, -1.419], [0.0, 4.013, -1.419], [4.013, 0.0, -1.419], [4.013, 4.013, -1.419], [0.0, 2.007, 0.0], [0.0, 6.02, 0.0], [4.013, 2.007, 0.0], [4.013, 6.02, 0.0], [2.007, 6.02, 1.419], [2.007, 2.007, 1.419], [6.02, 6.02, 1.419], [6.02, 2.007, 1.419], [2.007, 8.027, 2.838], [2.007, 4.013, 2.838], [6.02, 8.027, 2.838], [6.02, 4.013, 2.838], [4.013, 4.013, 4.257], [4.013, 0.0, 4.257], [8.027, 4.013, 4.257], [8.027, 0.0, 4.257], [3.96, 6.022, 5.653], [4.036, 2.002, 5.722], [8.006, 6.022, 5.726], [8.062, 2.004, 5.647], [5.917, 6.017, 7.092], [6.116, 2.004, 7.104], [1.98, 1.977, 7.13], [2.02, 6.037, 7.161], [1.996, 3.99, 8.52], [6.001, 4.016, 8.53], [6.032, 8.016, 8.515], [2.003, 0.01, 8.622], [4.225, 0.739, 10.046], [4.238, 3.28, 10.102], [7.734, 7.259, 10.133], [7.723, 4.754, 10.125], [1.934, 3.986, 10.885], [3.65, 6.038, 10.945], [1.942, 7.952, 11.08], [0.503, 1.983, 11.523], [6.051, 5.863, 12.293], [5.884, 2.235, 12.492], [4.42, 0.009, 12.457], [2.861, 1.961, 12.467], [7.437, 0.026, 12.478], [4.08, 4.099, 12.552], [7.795, 4.08, 12.568], [1.608, 5.984, 12.737], [1.824, 0.252, 14.234], [3.711, 6.086, 14.414], [1.874, 3.752, 14.374], [7.668, 2.031, 14.484], [7.858, 6.087, 14.497], [4.155, 2.022, 14.563], [5.863, 4.197, 14.682], [5.872, 7.891, 14.679], [8.007, 4.064, 16.433], [7.964, 0.026, 16.434], [3.752, 4.058, 16.439], [3.79, 0.021, 16.437], [5.926, 2.065, 16.598], [5.846, 6.038, 16.616], [1.861, 1.994, 16.456], [1.881, 6.083, 16.38], [7.896, 2.047, 18.469], [7.975, 6.058, 18.439], [3.868, 2.045, 18.45], [3.769, 6.055, 18.452], [5.877, 0.018, 18.454], [5.88, 4.078, 18.447], [1.861, 0.077, 18.461], [1.862, 4.011, 18.485], [7.933, 0.035, 20.43], [7.839, 4.052, 20.436], [3.818, 0.034, 20.429], [3.913, 4.05, 20.433], [5.876, 6.075, 20.366], [5.872, 2.016, 20.398], [1.858, 6.036, 20.47], [1.867, 2.058, 20.466]]}, "structure_relaxed_in_r2scan": {"lattice_angstrom": [[8.027, 0.0, 0.0], [0.0, 8.027, 0.0], [-0.097, 0.065, 37.411]], "species": ["Nb", "Nb", "Nb", "Nb", "Rh", "Rh", "Rh", "Rh", "Nb", "Nb", "Nb", "Nb", "Rh", "Rh", "Rh", "Rh", "Ge", "Ge", "Ge", "Ge", "Ge", "Ge", "Ge", "Ge", "Ge", "Ge", "Ge", "Ge", "Ge", "Ge", "Ge", "Ge", "Ge", "Ge", "Ge", "Ge", "Ge", "Ge", "Ge", "Ge", "Ge", "Ge", "Ge", "Ge", "Ge", "Ge", "Ge", "Ge", "Ge", "Ge", "Ge", "Ge", "Ge", "Ge", "Ge", "Ge", "Ge", "Ge", "Ge", "Ge", "Ge", "Ge", "Ge", "Ge", "Ge", "Ge", "Ge", "Ge", "Ge", "Ge", "Ge", "Ge", "Ge", "Ge", "Ge", "Ge", "Ge", "Ge", "Ge", "Ge", "Rh", "Ge", "Rh", "Ge", "Nb", "Nb", "Rh", "Ge", "Rh", "Rh", "Rh", "Ge", "Nb", "Rh", "Nb", "Rh", "Rh", "Rh", "Nb", "Nb", "Rh", "Rh", "Rh", "Rh", "Nb", "Nb", "Nb", "Nb", "Rh", "Rh", "Rh", "Rh", "Nb", "Nb", "Nb", "Nb", "Rh", "Rh", "Rh", "Rh", "Nb", "Nb", "Nb", "Nb"], "cartesian_positions_angstrom": [[6.025, 8.018, -15.072], [2.012, 4.003, -15.054], [2.013, 8.037, -15.072], [6.022, 4.018, -15.067], [4.023, 2.008, -14.989], [8.037, 6.02, -14.983], [8.023, 2.007, -15.001], [4.006, 6.021, -14.995], [2.0, 2.005, -13.211], [6.013, 6.027, -13.219], [6.023, 2.002, -13.2], [2.007, 6.026, -13.192], [8.027, 4.015, -13.046], [4.014, 8.025, -13.048], [4.02, 4.016, -13.046], [0.01, 8.026, -13.047], [8.019, 6.018, -11.404], [4.021, 6.015, -11.399], [8.027, 2.014, -11.399], [4.009, 2.015, -11.405], [6.016, 2.009, -9.963], [2.006, 6.025, -9.967], [6.022, 6.018, -9.953], [2.006, 2.004, -9.96], [2.006, 8.026, -8.541], [6.02, 4.011, -8.539], [6.02, 8.029, -8.543], [2.007, 4.015, -8.549], [8.026, 0.001, -7.114], [8.029, 4.015, -7.116], [4.013, 8.027, -7.114], [4.011, 4.015, -7.116], [4.013, 6.02, -5.686], [4.013, 2.008, -5.687], [0.0, 6.021, -5.686], [0.001, 2.008, -5.687], [6.02, 2.007, -4.257], [6.02, 6.02, -4.257], [2.007, 2.007, -4.257], [2.007, 6.02, -4.257], [6.02, 4.013, -2.838], [6.02, 8.027, -2.838], [2.007, 4.013, -2.838], [2.007, 8.027, -2.838], [0.0, 0.0, -1.419], [0.0, 4.013, -1.419], [4.013, 0.0, -1.419], [4.013, 4.013, -1.419], [0.0, 2.007, 0.0], [0.0, 6.02, 0.0], [4.013, 2.007, 0.0], [4.013, 6.02, 0.0], [2.007, 6.02, 1.419], [2.007, 2.007, 1.419], [6.02, 6.02, 1.419], [6.02, 2.007, 1.419], [2.007, 8.027, 2.838], [2.007, 4.013, 2.838], [6.02, 8.027, 2.838], [6.02, 4.013, 2.838], [4.013, 4.013, 4.257], [4.013, 0.0, 4.257], [8.027, 4.013, 4.257], [8.027, 0.0, 4.257], [3.975, 6.023, 5.657], [4.04, 2.002, 5.715], [8.015, 6.022, 5.716], [8.049, 2.005, 5.652], [5.944, 6.018, 7.087], [6.098, 2.008, 7.116], [1.987, 1.979, 7.12], [2.024, 6.068, 7.156], [1.993, 4.008, 8.491], [6.02, 4.031, 8.535], [6.056, 8.006, 8.514], [2.013, 0.027, 8.639], [4.276, 0.734, 10.096], [4.303, 3.269, 10.15], [7.774, 7.251, 10.127], [7.787, 4.754, 10.096], [1.966, 3.871, 10.833], [3.678, 6.037, 10.826], [1.958, 7.977, 11.082], [0.474, 1.994, 11.589], [6.044, 5.855, 12.303], [5.848, 2.234, 12.544], [4.39, -0.002, 12.488], [2.865, 1.987, 12.479], [7.439, 0.025, 12.467], [4.033, 4.167, 12.566], [7.856, 4.123, 12.563], [1.699, 5.953, 12.674], [1.856, 0.208, 14.226], [3.845, 6.098, 14.434], [1.903, 3.846, 14.455], [7.818, 2.048, 14.45], [7.912, 6.101, 14.488], [4.105, 2.044, 14.605], [5.924, 4.168, 14.579], [5.929, 7.937, 14.686], [8.029, 4.081, 16.436], [7.978, 0.052, 16.436], [3.838, 4.059, 16.451], [3.873, 0.059, 16.447], [6.002, 2.115, 16.519], [5.882, 6.018, 16.55], [1.889, 1.979, 16.479], [1.966, 6.16, 16.401], [7.952, 2.074, 18.457], [7.982, 6.081, 18.436], [3.922, 2.072, 18.441], [3.866, 6.079, 18.46], [5.927, 0.06, 18.427], [5.929, 4.095, 18.43], [1.913, 0.083, 18.475], [1.916, 4.069, 18.439], [7.936, 0.067, 20.423], [7.934, 4.076, 20.426], [3.917, 0.061, 20.424], [3.919, 4.081, 20.427], [5.938, 6.079, 20.424], [5.913, 2.079, 20.448], [1.895, 6.077, 20.487], [1.931, 2.079, 20.459]]}}], "notes_on_the_results": {"notes": ["at electron barriers under 0.28 eV the Fermi level is inside r²SCAN's own conduction band, whose electrons may hold the barrier up", "at hole barriers under 0.02 eV the Fermi level is inside r²SCAN's own valence band, whose holes may hold the barrier up", "in all of its cells the two crystals have mixed, so the interface isn't abrupt: the barrier there is that of the mixed layer found, and not of the contact's own crystal and face, and the interface energy includes the heat of that reaction, as far as this thin cell and short search let it go", "the search could add or remove atoms at the chemical potentials given, as if from a reservoir, and the interface energy includes what that gained; had the two crystals been their only source, with pure elements left over, the same cells would give 0.91 J/m², or less if those elements reacted in turn"]}, "run_times": ["structure search with the learned potential PET-MAD, 5 runs (116 to 152 atoms): 416 to 1,031 s each on 16 vCPUs (AMD EPYC, Intel Xeon).", "r²SCAN relaxation in our DFT code, 4 runs (116 to 152 atoms): 172 to 509 s each on 16 vCPUs (AMD EPYC, Intel Xeon).", "r²SCAN single point in our DFT code (129 atoms): 896 s on 16 vCPUs (AMD EPYC).", "r²SCAN single point in our DFT code, 2 runs (116 to 124 atoms): 235 to 324 s each on 16 vCPUs (AMD EPYC, Intel Xeon).", "r²SCAN single point in our DFT code (152 atoms): 183 s on 60 vCPUs (AMD EPYC)."]}